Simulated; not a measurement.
{"formula": "Y6C2NSe3", "space_group": "C2/m", "property": "electric field gradients and quadrupole couplings", "method": {"name": "r²SCAN", "program": "dft", "known_error": "In our tests on 74 crystals, 83 quadrupole couplings of various elements lay typically 10% from the measured ones, and within 25% four times in five, though small ones can be far off."}, "notes": ["The gradients are for atoms at rest. Vzz is the tensor's principal value of largest size. A coupling is the size of eQVzz/h, for the isotope's tabulated quadrupole moment Q (Stone, IAEA, INDC(NDS)-0833, 2021). A site's number counts its element's sites in the structure's order."], "caution": "Some of these results are doubtful; see the notes after them.", "values": {"sites": {"Y1": {"Vzz_1e21_V_per_m2": 3.28, "asymmetry": 0.45}, "Y2": {"Vzz_1e21_V_per_m2": 3.27, "asymmetry": 0.46}, "C": {"Vzz_1e21_V_per_m2": 0.22, "asymmetry": 0.01}, "N": {"Vzz_1e21_V_per_m2": 0.23, "asymmetry": 0.07, "Vzz_axis": "at 58° to its shortest bond (to Y)", "isotope": "14N", "quadrupole_coupling_size_MHz": 0.113, "highest_NQR_line_MHz": 0.086}, "Se1": {"Vzz_1e21_V_per_m2": 4.85, "asymmetry": 0.13}, "Se2": {"Vzz_1e21_V_per_m2": 4.73, "asymmetry": 0.09}}}, "structure": {"cell": {"a": 6.47, "b": 11.207, "c": 6.87, "beta": 108.3}, "sites": [["Y", "4i", 0.2657, 0, 0.797], ["Y", "8j", 0.2342, 0.1666, 0.2026], ["C", "4g", 0, 0.3332, 0], ["N", "2a", 0, 0, 0], ["Se", "2d", 0, 0.5, 0.5], ["Se", "4h", 0, 0.1669, 0.5]], "relaxed_in": "r²SCAN", "starting_structure": "a calculated one from the Alexandria database"}, "ground_state": {"method": "r²SCAN", "program": "dft", "energy_above_hull_meV_per_atom": 7, "magnetic_order": "none"}, "notes_on_the_results": {"notes": ["By Löwdin's projections, N's p orbital along the axis of Vzz holds 1.43 electrons, and the two across it 1.42 each on average. These counts move charge from anions to cations, so they compare only between sites with like neighbours, and to about 0.03 electron. In our tests an imbalance of under 0.2 electron followed the gradient poorly.", "At Y1, Y2, C, Se1 and Se2, a coarser mesh of k-points may change the gradient by up to a quarter, or by 0.04 × 10²¹ V/m² where it is small."]}, "run_times": {"this_property": ["r²SCAN single point with electric field gradients, 2 runs (12 atoms): 14 s (448 k-points) and 21 s (900 k-points) on 16 vCPUs (AMD EPYC).", "r²SCAN single point (12 atoms, 448 k-points): 16 s on 16 vCPUs (AMD EPYC).", "Together these used 14 vCPU-minutes."]}}